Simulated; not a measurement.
{"formula": "Ni7SnAs2", "space_group": "I4/mmm", "property": "orbital make-up of the electronic states", "method": {"name": "r²SCAN, with Löwdin's projections of the states", "program": "our DFT code", "known_error": "In our tests on 61 crystals, our DFT code and VASP agreed within 0.05 eV on a centre and 1 point on a share nine times in ten, but another choice of orbitals often changes a share by 10 to 60% of itself, and typically moves a centre by 0.1 eV, or by 0.3 for an early metal's d and 0.7 for a metal's p."}, "notes": ["Our DFT code projects the states on free atoms' orbitals, made orthogonal by Löwdin's method, and our own script averages over energy, so counts and shares are approximate.", "A shell's centre is the mean energy of the middle 80% of its filled states, over all its element's atoms, and its marks are the means around their 10% and 90% points. Its count includes its share of the bonds, so a formally empty shell has one too.", "Energies are from the Fermi level, and states are counted down to −12 eV, or −17 for Sn 5s, Sn 5p, As 4s and As 4p. A shell may have gaps between its marks, so its centre is a mean and needn't be a level. Weight in a distant band can pull a mark far out, and the centre too.", "Densities of states are of both spins, and are converged to about 5%, except beside narrow peaks and in dips. Those at the Fermi level are averaged over about 0.1 eV, so beside a steep edge they take in its tail.", "The rest of the states lies in shells that aren't named, such as most elements' outer s, or in no orbital, as between the atoms. Most metals' empty p shells aren't projected on, so their neighbours' counts and shares take in part of that weight.", "These states are calculated without spin–orbit coupling, which would split Sn 5p."], "caution": "The crystal's structure or ground state is in some doubt; see the notes after the results.", "structure": {"cell": {"a": 3.764, "c": 18.278}, "sites": [["Ni", "2a", 0, 0, 0], ["Ni", "4d", 0, 0.5, 0.25], ["Ni", "8g", 0, 0.5, 0.0992], ["Sn", "2b", 0, 0, 0.5], ["As", "4e", 0, 0, 0.1729]], "relaxed_in": "r²SCAN", "starting_structure": "a calculated one from the Alexandria database"}, "values": {"filled_shells": {"Ni 3d": {"electrons_per_atom": 8.9, "centre_eV": -2.09, "lower_mark_eV": -3.9, "upper_mark_eV": -0.9}, "Sn 5s": {"electrons_per_atom": 1.4, "centre_eV": -8.92, "lower_mark_eV": -10.5, "upper_mark_eV": -4.4}, "Sn 5p": {"electrons_per_atom": 3.1, "centre_eV": -4.5, "lower_mark_eV": -7.1, "upper_mark_eV": -2.0}, "As 4s": {"electrons_per_atom": 1.6, "centre_eV": -12.91, "lower_mark_eV": -13.7, "upper_mark_eV": -8.5}, "As 4p": {"electrons_per_atom": 3.9, "centre_eV": -5.35, "lower_mark_eV": -6.9, "upper_mark_eV": -2.3}}, "states_at_the_fermi_level_per_eV_per_atom": 0.53, "mean_states_per_eV_per_atom_in_ranges_from_the_fermi_level": {"−1.5 to 0 eV": 1.33, "−0.3 to 0 eV": 0.52, "0 to 0.3 eV": 0.62, "0 to 1.5 eV": 0.48}, "shares_at_the_fermi_level_percent": {"Ni 3d": 74, "As 4p": 12, "Sn 5p": 6, "As 4s": 1, "Sn 5s": 1, "the rest": 6}, "states_at_the_fermi_level_per_eV_per_atom_of_its_element": {"Ni 3d": 0.56, "Sn 5s": 0.049, "Sn 5p": 0.29, "As 4s": 0.029, "As 4p": 0.32}}, "ground_state": {"method": "r²SCAN", "program": "our DFT code", "energy_above_hull_meV_per_atom": 14, "magnetic_order": "antiferromagnetic", "kind_of_order_is_decided_in_this_method": false}, "notes_on_the_results": {"notes": ["Within 1.5 eV of the Fermi level the density of states, per eV and atom and averaged over about 0.1 eV, is highest (3.13) at −1.35 eV. It stays above half of that from −2.28 to −1.07 eV, which reaches beyond those 1.5 eV. Within 1.5 eV of the Fermi level it is lowest (0.35) at +1.30 eV.", "The remaining notes are on the crystal's structure and ground state.", "The magnetic order is undecided, since the lowest states are too close to rank with confidence. DFT often gives a metal weak moments that the real one lacks, so this one's may not be real."]}, "run_times": {"this_property": ["Our DFT code, r²SCAN single point with density of states (20 atoms, 300 k-points, 1,296-point k-mesh for the density of states, spin-polarised): 3.0 min on 16 vCPUs (AMD EPYC)."]}}